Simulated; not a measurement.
{"material": "amorphous SiO₂/largely crystalline HfO₂ with an oxide layer of 75% Ti and 25% Yb", "family": "dipole layers between amorphous silica and largely crystalline hafnia", "design": {"dopant": "Ti", "codopant": "Yb", "share": 25}, "added_cations_1e14_per_cm2": {"Ti": 5.44, "Yb": 1.81}, "method": "Learned potentials made this structure. NEP89 quenched the two films, and PET-MAD relaxed them, and then, with every mass set to 25 u, melted the middle of the stack at 5000 K, held it at 3200 K for 4.5 ps, cooled it to 1400 K in 9 ps and then to 100 K, and relaxed it. r²SCAN in VASP at 420 eV (PAW, Γ point, dipole correction) then relaxed it for up to 12 steps, towards 0.12 eV/Å. Atoms tagged 0 stayed where the potentials put them, and those tagged 2 moved as one body. A threshold shift is the vacuum step of a blank, which is the same stack with a layer of HfO₂, less this stack's. The learned potential is poor for open 4f shells, so it melted Lu in place of Yb, and only the DFT relaxation tells the two apart. There Yb is trivalent, with its 4f electrons held in the core, so their levels are left out of the gap. Our DFT code has no PAW file of Eu, Gd or Yb with 4f in the core, so VASP calculated these cells. The undoped ones are our DFT code's.", "check_against_measurements": "This method missed its check: for six elements, differences between mean shifts were 0.32 V off, where 0.25 was allowed and predicting no change gives 0.44. That supports a large change's direction, and not its size. The other quantities are unchecked. Measured with Ti alone, in other stacks: about +0.25 V for 1 nm of its oxide (Maeng et al., Applied Physics Letters 96, 082905, 2010). No measured shift was compared for Yb.", "limits": "There is no silicon channel, gate metal or fixed charge, and the layer was put at the interface by hand. The potentials have no explicit long-range electrostatics. PET-MAD's energies favour large dipoles more than r²SCAN's do, so it probably exaggerates differences between layers. The slab's free faces can set its gap. The melt's height is fixed by an assumed volume for each oxide, which the added thickness mostly repeats.", "note": "This is one small glass. Its step scatters from glass to glass by 0.6 to 1.2 V, depending on the layer, so only the mean of many is a prediction. A state's shares are of its weight inside VASP's PAW spheres, and another division would give other shares.", "zero_of_the_shifts": "The blank only adds HfO₂ to HfO₂, which should shift nothing, yet its vacuum step lies 0.26 ± 0.05 V from that of the stack with no layer, for an unknown cause. So the zero of these shifts is unsure by about that much, and those from the blank were mostly more negative than the measured ones. This layer's mean shift is negative from the blank and positive from the stack with no layer, so the calculation doesn't show which way it moves a threshold.", "threshold_shift_of_all_cells_V": {"mean": -0.087, "standard_error": 0.07, "cells": 126, "mean_from_the_stack_with_no_layer": 0.182}, "r2SCAN": {"vacuum_step_hafnia_less_silica_eV": -2.061, "slab_gap_eV": 2.824, "highest_filled_state_shares": {"Si": 0.0, "O": 0.94, "Hf": 0.01, "Ti": 0.02, "Yb": 0.03}, "lowest_empty_state_shares": {"Si": 0.0, "O": 0.09, "Hf": 0.06, "Ti": 0.85, "Yb": 0.0}, "threshold_shift_V": 0.534, "largest_force_left_eV_per_angstrom": 0.062, "dopants": {"Ti": {"effective_coordination_number": 4.78, "oxygen_bond_angstrom": 1.908, "share_of_its_oxygens_on_Si": 0.41, "share_of_its_oxygens_on_Hf": 0.48}, "Yb": {"effective_coordination_number": 5.05, "oxygen_bond_angstrom": 2.168, "share_of_its_oxygens_on_Si": 0.56, "share_of_its_oxygens_on_Hf": 0.11}}, "Si_O_Si_bridges": 39, "oxygens_on_one_Si": 18, "O_O_bonds": 0}, "structure_from_the_learned_potentials": {"cell_angstrom": [10.5, 10.5, 29.0], "elements": "Si Si O O Si O Si O Si Si O O O O O O Si O O Si O O Si O O O O O Si O O O O Si O O Si Si O O Si O Si Si O O Si Si O O O O O O Si O O O O O O O Si O O Si O Si Si O O Si O O O Hf Hf O Hf Hf O Hf Hf O O O O O O Hf O O O O O O O O O Hf Hf O O O Hf Hf O O O Hf O O O O Hf O Hf O O Hf Hf O Hf Hf Hf Hf O O O O O Hf O Hf O O O O O Hf O O O Hf Ti O O Ti Ti O O O Ti O O Ti O O Yb O O O Yb O Ti O O", "tags": "10101111000111100010000110110000000110011110001110101001110001100001000111221222111212212211122122212112111212222121112212112121112222112121112211111111111111111111111", "positions_angstrom": [[2.373, 1.858, 10.447], [3.743, 7.962, 6.163], [8.127, 9.704, 12.376], [6.683, 7.696, 8.058], [0.278, 8.114, 14.97], [1.292, 7.73, 9.558], [6.068, 8.126, 15.01], [2.71, 5.607, 9.212], [7.82, 4.75, 7.216], [2.595, 2.684, 7.492], [5.491, 1.182, 6.329], [5.166, 6.864, 15.577], [0.593, 4.835, 12.504], [6.202, 7.889, 13.451], [3.839, 1.131, 10.472], [7.615, 5.301, 8.734], [2.109, 6.927, 8.472], [10.08, 1.79, 8.329], [6.348, 6.705, 10.522], [6.416, 6.373, 8.942], [4.412, 10.348, 8.291], [3.906, 3.559, 7.812], [4.159, 0.345, 6.755], [8.791, 0.744, 10.366], [7.396, 8.353, 15.92], [9.396, 4.462, 7.052], [3.361, 0.929, 14.579], [4.924, 9.295, 15.365], [6.806, 7.455, 6.446], [1.114, 6.364, 7.34], [6.284, 1.548, 8.826], [2.072, 2.208, 8.928], [2.573, 7.153, 5.311], [4.028, 4.717, 8.932], [5.128, 5.672, 8.28], [0.864, 1.357, 10.852], [10.444, 8.593, 9.387], [6.64, 1.864, 7.26], [7.368, 5.939, 6.19], [2.476, 3.141, 11.494], [10.209, 2.288, 14.541], [10.4, 8.514, 13.413], [7.587, 0.453, 11.46], [9.496, 8.738, 6.518], [3.752, 9.564, 5.863], [1.523, 3.654, 6.819], [4.116, 0.185, 15.8], [10.246, 0.934, 9.713], [4.57, 4.048, 10.306], [0.493, 5.216, 5.123], [3.647, 5.791, 17.22], [6.892, 3.44, 6.983], [5.054, 1.447, 16.235], [9.544, 8.254, 8.079], [1.056, 6.641, 5.748], [9.705, 8.447, 10.78], [6.182, 10.451, 10.691], [0.435, 10.089, 9.16], [3.296, 7.754, 7.727], [2.926, 1.389, 6.602], [8.011, 1.134, 6.863], [9.36, 0.924, 14.4], [1.583, 3.657, 12.813], [10.473, 7.84, 5.566], [5.292, 7.533, 5.83], [9.605, 1.288, 6.835], [10.063, 10.273, 6.453], [5.166, 0.603, 9.586], [0.107, 3.94, 6.115], [7.954, 8.522, 5.976], [10.096, 2.412, 5.726], [9.175, 8.494, 12.295], [2.842, 1.114, 18.917], [0.274, 4.087, 18.143], [1.817, 4.057, 22.06], [8.537, 0.556, 23.442], [6.654, 2.068, 17.812], [4.535, 7.562, 21.867], [3.29, 0.558, 23.452], [5.951, 2.308, 22.341], [7.783, 7.472, 18.34], [1.878, 9.754, 18.658], [1.531, 2.478, 17.843], [9.788, 4.061, 21.856], [0.261, 2.232, 20.2], [9.786, 0.559, 21.86], [4.586, 2.312, 23.818], [0.458, 5.818, 20.212], [4.536, 0.562, 21.864], [0.704, 5.808, 22.342], [3.079, 5.929, 20.003], [5.221, 2.302, 20.18], [0.294, 0.599, 18.079], [9.785, 7.56, 21.857], [1.816, 7.56, 22.062], [10.212, 9.219, 16.029], [9.834, 2.311, 23.816], [7.394, 9.309, 23.866], [7.394, 5.804, 23.871], [4.222, 7.573, 19.799], [5.951, 9.308, 22.344], [8.389, 5.522, 19.98], [5.059, 8.11, 18.032], [2.143, 2.309, 23.877], [9.288, 7.237, 19.762], [6.821, 9.188, 18.63], [2.704, 2.95, 16.312], [2.144, 9.309, 23.876], [1.836, 7.762, 15.314], [3.288, 7.559, 23.453], [7.066, 0.558, 22.05], [4.536, 4.066, 21.866], [1.816, 0.559, 22.063], [0.473, 9.454, 20.101], [0.703, 2.308, 22.345], [8.243, 2.4, 19.232], [9.512, 3.924, 19.76], [0.94, 2.367, 13.524], [9.835, 9.305, 23.816], [8.54, 7.555, 23.443], [9.377, 0.512, 16.358], [7.393, 2.306, 23.865], [9.494, 0.49, 19.738], [3.499, 7.748, 16.498], [0.702, 9.308, 22.345], [1.651, 5.691, 18.582], [7.066, 4.059, 22.051], [2.33, 7.752, 18.27], [8.446, 7.065, 12.463], [4.834, 5.635, 12.539], [7.063, 7.556, 22.058], [3.288, 4.058, 23.452], [9.835, 5.806, 23.813], [8.539, 4.056, 23.441], [8.398, 9.237, 20.021], [3.267, 9.442, 20.051], [4.586, 5.809, 23.828], [10.167, 6.816, 17.948], [2.143, 5.809, 23.872], [4.458, 4.274, 19.756], [9.812, 6.764, 15.216], [5.56, 5.927, 20.188], [4.588, 9.311, 23.822], [5.949, 5.806, 22.349], [5.469, 5.197, 16.619], [7.32, 4.898, 13.099], [8.138, 0.156, 17.976], [4.412, 0.564, 19.867], [4.29, 4.002, 12.157], [2.671, 3.824, 18.873], [5.06, 2.788, 13.215], [5.347, 3.945, 15.425], [6.509, 6.414, 12.338], [0.202, 2.098, 16.119], [5.697, 9.261, 20.292], [3.831, 2.712, 14.929], [7.728, 2.003, 16.202], [7.38, 1.716, 12.39], [9.386, 5.471, 13.498], [5.608, 0.422, 18.446], [2.914, 4.024, 13.699], [5.688, 3.914, 18.083], [7.131, 2.897, 14.05], [9.241, 3.559, 14.401], [8.539, 6.914, 16.725], [7.402, 5.572, 16.492], [3.067, 9.915, 16.832]]}, "structure_after_r2SCAN": {"cell_angstrom": [10.5, 10.5, 29.0], "elements": "Si Si O O Si O Si O Si Si O O O O O O Si O O Si O O Si O O O O O Si O O O O Si O O Si Si O O Si O Si Si O O Si Si O O O O O O Si O O O O O O O Si O O Si O Si Si O O Si O O O Hf Hf O Hf Hf O Hf Hf O O O O O O Hf O O O O O O O O O Hf Hf O O O Hf Hf O O O Hf O O O O Hf O Hf O O Hf Hf O Hf Hf Hf Hf O O O O O Hf O Hf O O O O O Hf O O O Hf Ti O O Ti Ti O O O Ti O O Ti O O Yb O O O Yb O Ti O O", "tags": "10101111000111100010000110110000000110011110001110101001110001100001000111221222111212212211122122212112111212222121112212112121112222112121112211111111111111111111111", "positions_angstrom": [[2.326, 1.854, 10.442], [3.743, 7.962, 6.163], [8.004, 9.723, 12.319], [6.683, 7.696, 8.058], [-0.051, 8.091, 14.97], [1.273, 7.717, 9.565], [5.649, 8.121, 14.876], [2.714, 5.61, 9.217], [7.82, 4.75, 7.216], [2.595, 2.684, 7.492], [5.491, 1.182, 6.329], [4.798, 6.85, 15.5], [0.338, 4.828, 12.434], [5.806, 7.956, 13.313], [3.809, 1.16, 10.474], [7.615, 5.301, 8.734], [2.109, 6.927, 8.472], [10.08, 1.79, 8.329], [6.232, 6.696, 10.506], [6.416, 6.373, 8.942], [4.412, 10.348, 8.291], [3.906, 3.559, 7.812], [4.159, 0.345, 6.755], [8.736, 0.775, 10.366], [7.032, 8.342, 15.696], [9.396, 4.462, 7.052], [2.942, 0.93, 14.497], [4.485, 9.257, 15.29], [6.806, 7.455, 6.446], [1.114, 6.364, 7.34], [6.284, 1.548, 8.826], [2.072, 2.208, 8.928], [2.573, 7.153, 5.311], [4.028, 4.717, 8.932], [5.128, 5.672, 8.28], [0.824, 1.345, 10.845], [10.407, 8.555, 9.413], [6.64, 1.864, 7.26], [7.368, 5.939, 6.19], [2.314, 3.168, 11.47], [9.896, 2.234, 14.419], [10.171, 8.494, 13.407], [7.49, 0.474, 11.408], [9.496, 8.738, 6.518], [3.752, 9.564, 5.863], [1.523, 3.654, 6.819], [3.647, 0.134, 15.71], [10.196, 0.93, 9.717], [4.509, 4.028, 10.326], [0.493, 5.216, 5.123], [3.41, 5.804, 17.29], [6.892, 3.44, 6.983], [4.63, 1.358, 16.177], [9.544, 8.254, 8.079], [1.056, 6.641, 5.748], [9.611, 8.355, 10.776], [6.121, 10.412, 10.646], [0.374, 10.063, 9.222], [3.296, 7.754, 7.727], [2.926, 1.389, 6.602], [8.011, 1.134, 6.863], [9.045, 0.868, 14.31], [1.332, 3.652, 12.75], [10.473, 7.84, 5.566], [5.292, 7.533, 5.83], [9.605, 1.288, 6.835], [10.063, 10.273, 6.453], [5.131, 0.621, 9.572], [0.107, 3.94, 6.115], [7.954, 8.522, 5.976], [10.096, 2.412, 5.726], [8.988, 8.472, 12.253], [2.188, 1.106, 18.758], [-0.349, 4.102, 18.068], [1.042, 4.09, 21.965], [7.762, 0.589, 23.347], [6.135, 2.055, 17.609], [3.76, 7.595, 21.772], [2.515, 0.591, 23.356], [5.176, 2.341, 22.246], [7.277, 7.637, 18.182], [1.232, 9.727, 18.485], [0.988, 2.52, 17.726], [9.012, 4.093, 21.761], [-0.441, 2.26, 20.148], [9.011, 0.592, 21.765], [3.811, 2.345, 23.723], [-0.237, 5.839, 20.15], [3.761, 0.595, 21.769], [-0.072, 5.841, 22.247], [2.406, 5.96, 19.951], [4.428, 2.356, 20.142], [-0.309, 0.658, 17.998], [9.01, 7.593, 21.762], [1.041, 7.593, 21.966], [9.892, 9.215, 16.031], [9.059, 2.344, 23.721], [6.619, 9.342, 23.77], [6.618, 5.837, 23.776], [3.557, 7.595, 19.696], [5.176, 9.341, 22.249], [7.75, 5.571, 19.778], [4.53, 8.182, 17.984], [1.368, 2.342, 23.782], [8.639, 7.299, 19.67], [6.214, 9.27, 18.624], [2.278, 2.935, 16.267], [1.369, 9.342, 23.781], [1.486, 7.677, 15.294], [2.513, 7.592, 23.358], [6.29, 0.591, 21.955], [3.761, 4.099, 21.771], [1.041, 0.592, 21.968], [-0.208, 9.442, 19.942], [-0.072, 2.341, 22.25], [7.632, 2.387, 19.109], [8.844, 3.943, 19.645], [0.661, 2.357, 13.443], [9.06, 9.338, 23.721], [7.764, 7.588, 23.348], [8.918, 0.496, 16.259], [6.617, 2.339, 23.77], [8.857, 0.532, 19.629], [3.138, 7.713, 16.457], [-0.073, 9.341, 22.25], [0.968, 5.739, 18.579], [6.291, 4.092, 21.956], [1.815, 7.717, 18.152], [8.185, 7.09, 12.471], [4.543, 5.688, 12.53], [6.287, 7.589, 21.963], [2.513, 4.091, 23.357], [9.06, 5.839, 23.718], [7.764, 4.089, 23.346], [7.703, 9.324, 20.012], [2.573, 9.456, 19.895], [3.81, 5.842, 23.733], [9.656, 6.898, 17.92], [1.368, 5.842, 23.777], [3.824, 4.32, 19.618], [9.463, 6.753, 15.184], [4.884, 5.972, 20.111], [3.812, 9.344, 23.727], [5.174, 5.839, 22.254], [5.113, 5.186, 16.617], [7.028, 4.914, 13.086], [7.575, 0.138, 17.826], [3.744, 0.594, 19.779], [4.073, 4.029, 12.138], [2.046, 3.895, 18.751], [4.764, 2.761, 13.216], [4.992, 3.871, 15.45], [6.244, 6.433, 12.313], [-0.196, 2.063, 16.016], [4.975, 9.294, 20.221], [3.457, 2.71, 14.9], [7.315, 1.979, 16.053], [7.194, 1.752, 12.298], [9.115, 5.448, 13.434], [5.092, 0.524, 18.47], [2.621, 4.042, 13.692], [5.224, 3.871, 18.074], [6.826, 2.89, 13.963], [8.942, 3.518, 14.274], [8.109, 6.982, 16.622], [7.031, 5.575, 16.47], [2.598, 9.866, 16.737]]}, "run_times": ["melt and quench of 2 cells with the learned potential PET-MAD, 64 runs (167 atoms): 2,597 to 5,814 s each on 4 vCPUs (AMD EPYC, Intel Xeon).", "r²SCAN relaxation in VASP, 128 runs (167 atoms): 1,083 to 16,173 s each on 16 vCPUs (AMD EPYC, Intel Xeon).", "HSE06 single point in VASP, 4 runs (167 atoms): 1,856 to 2,210 s each on 16 vCPUs (AMD EPYC, Intel Xeon)."]}